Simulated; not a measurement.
{"formula": "PtIn6Bi2", "space_group": "P-62m", "property": "orbital make-up of the electronic states", "method": {"name": "r²SCAN+rVV10, with Löwdin's projections of the states", "program": "our DFT code", "known_error": "In our tests on 61 crystals, our DFT code and VASP agreed within 0.05 eV on a centre and 1 point on a share nine times in ten, but another choice of orbitals often changes a share by 10 to 60% of itself, and typically moves a centre by 0.1 eV, or by 0.3 for an early metal's d and 0.7 for a metal's p."}, "notes": ["Our DFT code projects the states on free atoms' orbitals, made orthogonal by Löwdin's method, and our own script averages over energy, so counts and shares are approximate.", "A shell's centre is the mean energy of the middle 80% of its filled states, over all its element's atoms, and its marks are the means around their 10% and 90% points. Its count includes its share of the bonds, so a formally empty shell has one too.", "Energies are from the Fermi level, and states are counted down to −12 eV, or −17 for In 5s, In 5p, Bi 6s and Bi 6p. A shell may have gaps between its marks, so its centre is a mean and needn't be a level. Weight in a distant band can pull a mark far out, and the centre too.", "Densities of states are of both spins, and are converged to about 5%, except beside narrow peaks and in dips. Those at the Fermi level are averaged over about 0.1 eV, so beside a steep edge they take in its tail.", "The rest of the states lies in shells that aren't named, such as most elements' outer s, or in no orbital, as between the atoms. Most metals' empty p shells aren't projected on, so their neighbours' counts and shares take in part of that weight.", "These states are calculated without spin–orbit coupling, which would split Bi 6p, In 5p and Pt 5d."], "structure": {"cell": {"a": 7.959, "c": 4.278}, "sites": [["Pt", "1a", 0, 0, 0], ["In", "3f", 0.3621, 0, 0], ["In", "3g", 0.766, 0, 0.5], ["Bi", "2d", "1/3", "2/3", 0.5]], "relaxed_in": "r²SCAN+rVV10", "starting_structure": "a calculated one from the Alexandria database"}, "values": {"filled_shells": {"Pt 5d": {"electrons_per_atom": 9.0, "centre_eV": -3.67, "lower_mark_eV": -5.2, "upper_mark_eV": -2.2}, "In 5s": {"electrons_per_atom": 1.3, "centre_eV": -4.8, "lower_mark_eV": -8.4, "upper_mark_eV": -0.9}, "In 5p": {"electrons_per_atom": 1.7, "centre_eV": null, "lower_mark_eV": null, "upper_mark_eV": -0.7}, "Bi 6s": {"electrons_per_atom": 1.7, "centre_eV": -10.79, "lower_mark_eV": -12.0, "upper_mark_eV": -4.3}, "Bi 6p": {"electrons_per_atom": 3.1, "centre_eV": -3.03, "lower_mark_eV": -6.5, "upper_mark_eV": -0.7}}, "states_at_the_fermi_level_per_eV_per_atom": 0.42, "mean_states_per_eV_per_atom_in_ranges_from_the_fermi_level": {"−1.5 to 0 eV": 0.43, "−0.3 to 0 eV": 0.4, "0 to 0.3 eV": 0.43, "0 to 1.5 eV": 0.44}, "shares_at_the_fermi_level_percent": {"In 5p": 43, "In 5s": 24, "Bi 6p": 21, "Pt 5d": 6, "Bi 6s": 3, "the rest": 4}, "states_at_the_fermi_level_per_eV_per_atom_of_its_element": {"Pt 5d": 0.21, "In 5s": 0.15, "In 5p": 0.27, "Bi 6s": 0.062, "Bi 6p": 0.4}}, "ground_state": {"method": "r²SCAN+rVV10", "program": "our DFT code", "energy_above_hull_meV_per_atom": 73, "magnetic_order": "none"}, "notes_on_the_results": {"notes": ["Part of In 5p lies far down, among the s bands, which pull its lower mark down to −9.8 eV, and can pull its centre too, which comes out at −3.82 eV, so neither is given as a value.", "Within 1.5 eV of the Fermi level the density of states, per eV and atom and averaged over about 0.1 eV, is highest (0.52) at +1.20 eV. Within 1.5 eV of the Fermi level it is lowest (0.33) at −1.00 eV."]}, "run_times": {"this_property": ["Our DFT code, r²SCAN+rVV10 single point with density of states (9 atoms, 200 k-points, 1,500-point k-mesh for the density of states): 40 s on 16 vCPUs (Intel Xeon)."]}}